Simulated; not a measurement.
{"material": "amorphous Sc₀.₇Si₀.₃O₁.₆₅ on 4H-SiC", "family": "amorphous insulators on GaN and silicon carbide", "design": {"channel": "4H-SiC", "host": "Sc", "guest": "Si", "share": 0.3, "nitrogen": 0}, "what": "one periodic stack of amorphous Sc₀.₇Si₀.₃O₁.₆₅ and 4H-SiC(0001), with two interfaces", "formula": "Sc28C120H24O78Si132", "method": "Quenched from the melt with the learned potential PET-MAD, and partly relaxed in r²SCAN with the channel's inner planes held. The barriers use this stack's line-up, HSE06 edges for the channel, and dielectric-dependent PBE0 edges for the vibrating glass. The channel is two mirrored halves, whose backs are capped with hydrogen and face each other across a gap.", "check_against_measurements": {"summary": "Barriers for holes were compared with 18 photoemission values from three groups, mostly of simple oxides on GaN. A change of insulator within one group's values was 0.63 eV off, against 1.03 eV for predicting no change, but among the metal oxides alone it was hardly better than predicting no change. Barriers for electrons failed the same check (1.6 eV off, no better than no change), and oxynitrides, the interface's own dipole and the other properties are unchecked.", "properties": {"barrier for holes": {"bar": "missed, with an error in a change of 0.63 eV, where 0.5 was allowed and predicting no change gives 1.03", "least_change_taken_as_resolved": "0.65 eV"}}, "failed": {"barrier for electrons": "an error in a change of 1.63 eV, against a bar of 0.50 and 1.60 for predicting no change"}}, "caveats": ["The hybrid's gaps of these glasses can miss those of real films by about 2 eV either way. Silica's is 9.9 eV against a measured 8.9 (Afanas'ev and Stesmans, 2000), and MgO's barriers on GaN are 2.3 eV for holes and 0.1 for electrons, against a measured 1.2 and 2.8 (Supardan and colleagues, 2019)."], "caution": "Some of these results are doubtful; see the notes after them.", "quench_ps": 13.8, "barriers_ev": {"electrons": 1.61, "holes": 2.092}, "r2scan_gap_at_one_k_point_ev": 3.13, "largest_force_left_ev_angstrom": 0.077, "structure_from_learned_potential": {"lattice_angstrom": [[9.228, 5.328, 0.0], [-9.228, 5.328, 0.0], [0.0, 0.0, 45.98]], "sites_fractional": [["Si", 0.0011, 0.5008, 0.5966], ["Si", 0.164, 0.8314, 0.5971], ["Si", 0.9987, 0.9978, 0.5967], ["Si", 0.1682, 0.3351, 0.596], ["Si", 0.3344, 0.6675, 0.5956], ["Si", 0.3285, 0.164, 0.5998], ["Si", 0.4991, 0.4986, 0.5944], ["Si", 0.6671, 0.8409, 0.5974], ["Si", 0.501, 0.0024, 0.5954], ["Si", 0.6695, 0.3334, 0.595], ["Si", 0.8308, 0.6655, 0.5968], ["Si", 0.8356, 0.1691, 0.5927], ["C", 0.167, 0.6672, 0.5828], ["C", 0.332, 0.9999, 0.5842], ["C", 0.1655, 0.166, 0.5833], ["C", 0.3332, 0.5006, 0.5817], ["C", 0.5006, 0.8353, 0.5825], ["C", 0.4985, 0.3294, 0.5831], ["C", 0.6665, 0.6712, 0.5835], ["C", 0.8342, 0.0002, 0.5822], ["C", 0.6669, 0.167, 0.581], ["C", 0.8346, 0.5017, 0.5823], ["C", 0.9986, 0.8319, 0.5829], ["C", 0.0023, 0.3358, 0.582], ["Si", 0.1664, 0.6669, 0.5415], ["Si", 0.3328, 0.0003, 0.542], ["Si", 0.1668, 0.1664, 0.5419], ["Si", 0.333, 0.4999, 0.541], ["Si", 0.5002, 0.8335, 0.5413], ["Si", 0.499, 0.3317, 0.5417], ["Si", 0.6669, 0.6682, 0.5417], ["Si", 0.8335, 0.9994, 0.541], ["Si", 0.6663, 0.1667, 0.5405], ["Si", 0.8338, 0.5007, 0.5413], ["Si", 0.9998, 0.8329, 0.5416], ["Si", 0.0007, 0.3341, 0.541], ["C", 0.1667, 0.5, 0.5277], ["C", 0.3333, 0.8333, 0.5277], ["C", 0.1667, 1.0, 0.5277], ["C", 0.3333, 0.3333, 0.5277], ["C", 0.5, 0.6667, 0.5277], ["C", 0.5, 0.1667, 0.5277], ["C", 0.6667, 0.5, 0.5277], ["C", 0.8333, 0.8333, 0.5277], ["C", 0.6667, 1.0, 0.5277], ["C", 0.8333, 0.3333, 0.5277], ["C", 0.0, 0.6667, 0.5277], ["C", 0.0, 0.1667, 0.5277], ["Si", 0.1667, 0.5, 0.4865], ["Si", 0.3333, 0.8333, 0.4865], ["Si", 0.1667, 1.0, 0.4865], ["Si", 0.3333, 0.3333, 0.4865], ["Si", 0.5, 0.6667, 0.4865], ["Si", 0.5, 0.1667, 0.4865], ["Si", 0.6667, 0.5, 0.4865], ["Si", 0.8333, 0.8333, 0.4865], ["Si", 0.6667, 1.0, 0.4865], ["Si", 0.8333, 0.3333, 0.4865], ["Si", 0.0, 0.6667, 0.4865], ["Si", 0.0, 0.1667, 0.4865], ["C", 0.1667, 0.6667, 0.4728], ["C", 0.3333, 0.0, 0.4728], ["C", 0.1667, 0.1667, 0.4728], ["C", 0.3333, 0.5, 0.4728], ["C", 0.5, 0.8333, 0.4728], ["C", 0.5, 0.3333, 0.4728], ["C", 0.6667, 0.6667, 0.4728], ["C", 0.8333, 0.0, 0.4728], ["C", 0.6667, 0.1667, 0.4728], ["C", 0.8333, 0.5, 0.4728], ["C", 0.0, 0.8333, 0.4728], ["C", 0.0, 0.3333, 0.4728], ["Si", 0.1667, 0.6667, 0.4317], ["Si", 0.3333, 0.0, 0.4317], ["Si", 0.1667, 0.1667, 0.4317], ["Si", 0.3333, 0.5, 0.4317], ["Si", 0.5, 0.8333, 0.4317], ["Si", 0.5, 0.3333, 0.4317], ["Si", 0.6667, 0.6667, 0.4317], ["Si", 0.8333, 0.0, 0.4317], ["Si", 0.6667, 0.1667, 0.4317], ["Si", 0.8333, 0.5, 0.4317], ["Si", 0.0, 0.8333, 0.4317], ["Si", 0.0, 0.3333, 0.4317], ["C", 1.0, 0.5, 0.4181], ["C", 0.1667, 0.8333, 0.4181], ["C", 0.0, 0.0, 0.4181], ["C", 0.1667, 0.3333, 0.4181], ["C", 0.3333, 0.6667, 0.4181], ["C", 0.3333, 0.1667, 0.4181], ["C", 0.5, 0.5, 0.4181], ["C", 0.6667, 0.8333, 0.4181], ["C", 0.5, 1.0, 0.4181], ["C", 0.6667, 0.3333, 0.4181], ["C", 0.8333, 0.6667, 0.4181], ["C", 0.8333, 0.1667, 0.4181], ["Si", 1.0, 0.5, 0.377], ["Si", 0.1667, 0.8333, 0.377], ["Si", 0.0, 0.0, 0.377], ["Si", 0.1667, 0.3333, 0.377], ["Si", 0.3333, 0.6667, 0.377], ["Si", 0.3333, 0.1667, 0.377], ["Si", 0.5, 0.5, 0.377], ["Si", 0.6667, 0.8333, 0.377], ["Si", 0.5, 1.0, 0.377], ["Si", 0.6667, 0.3333, 0.377], ["Si", 0.8333, 0.6667, 0.377], ["Si", 0.8333, 0.1667, 0.377], ["C", 0.1667, 0.6667, 0.3632], ["C", 0.3333, 0.0, 0.3632], ["C", 0.1667, 0.1667, 0.3632], ["C", 0.3333, 0.5, 0.3632], ["C", 0.5, 0.8333, 0.3632], ["C", 0.5, 0.3333, 0.3632], ["C", 0.6667, 0.6667, 0.3632], ["C", 0.8333, 0.0, 0.3632], ["C", 0.6667, 0.1667, 0.3632], ["C", 0.8333, 0.5, 0.3632], ["C", 0.0, 0.8333, 0.3632], ["C", 0.0, 0.3333, 0.3632], ["H", 0.1667, 0.6667, 0.34], ["H", 0.3333, 0.0, 0.34], ["H", 0.1667, 0.1667, 0.34], ["H", 0.3333, 0.5, 0.34], ["H", 0.5, 0.8333, 0.34], ["H", 0.5, 0.3333, 0.34], ["H", 0.6667, 0.6667, 0.34], ["H", 0.8333, 0.0, 0.34], ["H", 0.6667, 0.1667, 0.34], ["H", 0.8333, 0.5, 0.34], ["H", 0.0, 0.8333, 0.34], ["H", 0.0, 0.3333, 0.34], ["Si", 0.9976, 0.5037, 0.0011], ["Si", 0.1619, 0.8326, 0.9997], ["Si", 0.997, 0.0013, 0.9994], ["Si", 0.1631, 0.3362, 0.999], ["Si", 0.3338, 0.6702, 0.9995], ["Si", 0.3325, 0.1687, 0.0005], ["Si", 0.496, 0.4984, 0.0007], ["Si", 0.6649, 0.8379, 0.9986], ["Si", 0.4975, 0.0009, 0.9987], ["Si", 0.6647, 0.3352, 0.0016], ["Si", 0.8324, 0.6696, 0.0008], ["Si", 0.833, 0.1661, 0.9983], ["C", 0.166, 0.6681, 0.0135], ["C", 0.3296, 0.9996, 0.0127], ["C", 0.1651, 0.1694, 0.0126], ["C", 0.3313, 0.5016, 0.0132], ["C", 0.4989, 0.8353, 0.0134], ["C", 0.4984, 0.3345, 0.0151], ["C", 0.6638, 0.6682, 0.0122], ["C", 0.8312, 0.0015, 0.0135], ["C", 0.6666, 0.1677, 0.0126], ["C", 0.8317, 0.5022, 0.0144], ["C", 0.9984, 0.8355, 0.014], ["C", 0.9966, 0.3352, 0.0128], ["Si", 0.1668, 0.667, 0.0548], ["Si", 0.3324, 0.9996, 0.0543], ["Si", 0.1664, 0.1672, 0.0543], ["Si", 0.333, 0.5002, 0.0546], ["Si", 0.5001, 0.8338, 0.0544], ["Si", 0.4995, 0.3335, 0.0554], ["Si", 0.6662, 0.6673, 0.0544], ["Si", 0.8326, 0.0003, 0.0544], ["Si", 0.6668, 0.1663, 0.0543], ["Si", 0.8332, 0.5003, 0.0553], ["Si", 1.0, 0.8341, 0.0548], ["Si", 0.9992, 0.3333, 0.0545], ["C", 0.1667, 0.5, 0.0683], ["C", 0.3333, 0.8333, 0.0683], ["C", 0.1667, 1.0, 0.0683], ["C", 0.3333, 0.3333, 0.0683], ["C", 0.5, 0.6667, 0.0683], ["C", 0.5, 0.1667, 0.0683], ["C", 0.6667, 0.5, 0.0683], ["C", 0.8333, 0.8333, 0.0683], ["C", 0.6667, 1.0, 0.0683], ["C", 0.8333, 0.3333, 0.0683], ["C", 0.0, 0.6667, 0.0683], ["C", 0.0, 0.1667, 0.0683], ["Si", 0.1667, 0.5, 0.1095], ["Si", 0.3333, 0.8333, 0.1095], ["Si", 0.1667, 1.0, 0.1095], ["Si", 0.3333, 0.3333, 0.1095], ["Si", 0.5, 0.6667, 0.1095], ["Si", 0.5, 0.1667, 0.1095], ["Si", 0.6667, 0.5, 0.1095], ["Si", 0.8333, 0.8333, 0.1095], ["Si", 0.6667, 1.0, 0.1095], ["Si", 0.8333, 0.3333, 0.1095], ["Si", 0.0, 0.6667, 0.1095], ["Si", 0.0, 0.1667, 0.1095], ["C", 0.1667, 0.6667, 0.1232], ["C", 0.3333, 0.0, 0.1232], ["C", 0.1667, 0.1667, 0.1232], ["C", 0.3333, 0.5, 0.1232], ["C", 0.5, 0.8333, 0.1232], ["C", 0.5, 0.3333, 0.1232], ["C", 0.6667, 0.6667, 0.1232], ["C", 0.8333, 0.0, 0.1232], ["C", 0.6667, 0.1667, 0.1232], ["C", 0.8333, 0.5, 0.1232], ["C", 0.0, 0.8333, 0.1232], ["C", 0.0, 0.3333, 0.1232], ["Si", 0.1667, 0.6667, 0.1643], ["Si", 0.3333, 0.0, 0.1643], ["Si", 0.1667, 0.1667, 0.1643], ["Si", 0.3333, 0.5, 0.1643], ["Si", 0.5, 0.8333, 0.1643], ["Si", 0.5, 0.3333, 0.1643], ["Si", 0.6667, 0.6667, 0.1643], ["Si", 0.8333, 0.0, 0.1643], ["Si", 0.6667, 0.1667, 0.1643], ["Si", 0.8333, 0.5, 0.1643], ["Si", 0.0, 0.8333, 0.1643], ["Si", 0.0, 0.3333, 0.1643], ["C", 1.0, 0.5, 0.1779], ["C", 0.1667, 0.8333, 0.1779], ["C", 0.0, 0.0, 0.1779], ["C", 0.1667, 0.3333, 0.1779], ["C", 0.3333, 0.6667, 0.1779], ["C", 0.3333, 0.1667, 0.1779], ["C", 0.5, 0.5, 0.1779], ["C", 0.6667, 0.8333, 0.1779], ["C", 0.5, 1.0, 0.1779], ["C", 0.6667, 0.3333, 0.1779], ["C", 0.8333, 0.6667, 0.1779], ["C", 0.8333, 0.1667, 0.1779], ["Si", 1.0, 0.5, 0.219], ["Si", 0.1667, 0.8333, 0.219], ["Si", 0.0, 0.0, 0.219], ["Si", 0.1667, 0.3333, 0.219], ["Si", 0.3333, 0.6667, 0.219], ["Si", 0.3333, 0.1667, 0.219], ["Si", 0.5, 0.5, 0.219], ["Si", 0.6667, 0.8333, 0.219], ["Si", 0.5, 1.0, 0.219], ["Si", 0.6667, 0.3333, 0.219], ["Si", 0.8333, 0.6667, 0.219], ["Si", 0.8333, 0.1667, 0.219], ["C", 0.1667, 0.6667, 0.2328], ["C", 0.3333, 0.0, 0.2328], ["C", 0.1667, 0.1667, 0.2328], ["C", 0.3333, 0.5, 0.2328], ["C", 0.5, 0.8333, 0.2328], ["C", 0.5, 0.3333, 0.2328], ["C", 0.6667, 0.6667, 0.2328], ["C", 0.8333, 0.0, 0.2328], ["C", 0.6667, 0.1667, 0.2328], ["C", 0.8333, 0.5, 0.2328], ["C", 0.0, 0.8333, 0.2328], ["C", 0.0, 0.3333, 0.2328], ["H", 0.1667, 0.6667, 0.256], ["H", 0.3333, 0.0, 0.256], ["H", 0.1667, 0.1667, 0.256], ["H", 0.3333, 0.5, 0.256], ["H", 0.5, 0.8333, 0.256], ["H", 0.5, 0.3333, 0.256], ["H", 0.6667, 0.6667, 0.256], ["H", 0.8333, 0.0, 0.256], ["H", 0.6667, 0.1667, 0.256], ["H", 0.8333, 0.5, 0.256], ["H", 0.0, 0.8333, 0.256], ["H", 0.0, 0.3333, 0.256], ["O", 0.576, 0.0693, 0.8017], ["Sc", 0.1531, 0.3903, 0.7128], ["Si", 0.9408, 0.5451, 0.7028], ["Sc", 0.6461, 0.4871, 0.8212], ["O", 0.5616, 0.339, 0.7847], ["O", 0.9641, 0.403, 0.6983], ["O", 0.7271, 0.0987, 0.8531], ["O", 0.3709, 0.1537, 0.7285], ["O", 0.8217, 0.6595, 0.6326], ["O", 0.1566, 0.3523, 0.9637], ["Sc", 0.2335, 0.7228, 0.6631], ["Sc", 0.3114, 0.507, 0.9375], ["Si", 0.6961, 0.1226, 0.8873], ["O", 0.3583, 0.1904, 0.965], ["O", 0.0825, 0.4586, 0.7837], ["O", 0.9867, 0.9982, 0.9645], ["O", 0.6676, 0.639, 0.8937], ["O", 0.001, 0.1635, 0.6935], ["O", 0.6725, 0.8813, 0.6336], ["Sc", 0.2261, 0.1515, 0.7643], ["O", 0.2427, 0.4943, 0.841], ["O", 0.3655, 0.8915, 0.688], ["O", 0.869, 0.2033, 0.8043], ["O", 0.2952, 0.3585, 0.7429], ["O", 0.848, 0.6681, 0.9651], ["Sc", 0.3393, 0.8762, 0.8029], ["O", 0.945, 0.5826, 0.7371], ["O", 0.2573, 0.576, 0.6855], ["O", 0.3225, 0.85, 0.7583], ["O", 0.3387, 0.6723, 0.9638], ["O", 0.506, 0.2831, 0.6803], ["Sc", 0.9591, 0.7509, 0.8184], ["O", 0.5254, 0.0139, 0.6314], ["O", 0.4834, 0.4717, 0.9642], ["O", 0.2574, 0.0376, 0.8896], ["Si", 0.6578, 0.6813, 0.7077], ["O", 0.133, 0.4461, 0.9123], ["O", 0.6782, 0.9922, 0.9091], ["Sc", 0.427, 0.8147, 0.7249], ["O", 0.0006, 0.4906, 0.6321], ["O", 0.9685, 0.6536, 0.9158], ["O", 0.7016, 0.3085, 0.8286], ["O", 0.7958, 0.4809, 0.6827], ["O", 0.9585, 0.9366, 0.9045], ["O", 0.468, 0.5321, 0.8083], ["Si", 0.9883, 0.6713, 0.9498], ["Sc", 0.51, 0.1265, 0.757], ["Sc", 0.8364, 0.9775, 0.9374], ["O", 0.7007, 0.2945, 0.7398], ["O", 0.5518, 0.5697, 0.6822], ["Sc", 0.6331, 0.4603, 0.6567], ["O", 0.9521, 0.2354, 0.7478], ["O", 0.2786, 0.3382, 0.6854], ["O", 0.7104, 0.1115, 0.6763], ["O", 0.8245, 0.6135, 0.8475], ["O", 0.1759, 0.3414, 0.6318], ["O", 0.3781, 0.7096, 0.8055], ["Sc", 0.1314, 0.1673, 0.6592], ["O", 0.3081, 0.1525, 0.6351], ["Si", 0.7239, 0.1723, 0.8217], ["O", 0.1217, 0.7422, 0.8016], ["Si", 0.3736, 0.9792, 0.8798], ["Sc", 0.2957, 0.4837, 0.7767], ["O", 0.9872, 0.5201, 0.964], ["Si", 0.0023, 0.2816, 0.7815], ["O", 0.5929, 0.776, 0.7198], ["O", 0.0252, 0.8921, 0.8549], ["O", 0.3684, 0.453, 0.8909], ["O", 0.9928, 0.987, 0.6325], ["O", 0.1351, 0.805, 0.964], ["O", 0.4718, 0.3281, 0.8467], ["Sc", 0.7767, 0.1789, 0.7211], ["Sc", 0.8701, 0.7127, 0.8857], ["O", 0.6512, 0.3451, 0.9659], ["Si", 0.0901, 0.0106, 0.8809], ["Sc", 0.8496, 0.3409, 0.6574], ["Sc", 0.388, 0.271, 0.8845], ["O", 0.3385, 0.667, 0.6312], ["O", 0.4926, 0.9967, 0.964], ["Sc", 0.4447, 0.3649, 0.7134], ["O", 0.0479, 0.9938, 0.7513], ["O", 0.5082, 0.6901, 0.8569], ["Sc", 0.9815, 0.8092, 0.6592], ["O", 0.5379, 0.1208, 0.8866], ["O", 0.6865, 0.336, 0.6307], ["Si", 0.4034, 0.6116, 0.8291], ["O", 0.3279, 0.0712, 0.7892], ["O", 0.3509, 0.8513, 0.9003], ["O", 0.5106, 0.3354, 0.9182], ["O", 0.1464, 0.1824, 0.8757], ["Sc", 0.1295, 0.6494, 0.7632], ["O", 0.8263, 0.7835, 0.6958], ["O", 0.0535, 0.6916, 0.6854], ["Sc", 0.473, 0.1829, 0.8201], ["Sc", 0.1558, 0.3765, 0.874], ["Si", 0.6749, 0.0292, 0.6455], ["Sc", 0.9534, 0.349, 0.9356], ["Sc", 0.3552, 0.5112, 0.6574], ["O", 0.3628, 0.9732, 0.8445], ["Sc", 0.355, 0.0751, 0.6834], ["O", 0.1281, 0.9968, 0.6836], ["O", 0.1525, 0.8205, 0.633], ["O", 0.6678, 0.8494, 0.9629], ["Si", 0.5132, 0.6227, 0.8884], ["O", 0.2623, 0.5889, 0.7422], ["O", 0.7994, 0.6215, 0.7914], ["Sc", 0.4819, 0.8642, 0.9331], ["O", 0.8478, 0.1684, 0.9621], ["O", 0.835, 0.2679, 0.9002], ["O", 0.4713, 0.6845, 0.9162], ["O", 0.6359, 0.5516, 0.7308], ["Sc", 0.7307, 0.4796, 0.7584], ["O", 0.1408, 0.2597, 0.7894], ["O", 0.589, 0.0197, 0.7348], ["Sc", 0.9759, 0.9859, 0.7136], ["O", 0.4976, 0.4931, 0.6295], ["O", 0.8226, 0.1648, 0.6289], ["Si", 0.5038, 0.3317, 0.9521]]}, "structure_after_r2scan": {"lattice_angstrom": [[9.228, 5.328, 0.0], [-9.228, 5.328, 0.0], [0.0, 0.0, 45.98]], "sites_fractional": [["Si", 0.0015, 0.4988, 0.5965], ["Si", 0.1661, 0.83, 0.5972], ["Si", 0.9996, 0.9962, 0.5968], ["Si", 0.1687, 0.3332, 0.5962], ["Si", 0.3355, 0.6659, 0.5957], ["Si", 0.3297, 0.1634, 0.5992], ["Si", 0.5005, 0.4974, 0.5946], ["Si", 0.6677, 0.8389, 0.5972], ["Si", 0.5021, 0.0009, 0.5955], ["Si", 0.6704, 0.3317, 0.5949], ["Si", 0.8317, 0.6638, 0.5968], ["Si", 0.8357, 0.167, 0.5926], ["C", 0.1679, 0.6656, 0.5829], ["C", 0.3334, 0.9989, 0.5841], ["C", 0.1658, 0.1647, 0.5831], ["C", 0.3343, 0.4991, 0.5819], ["C", 0.5009, 0.8337, 0.5824], ["C", 0.4999, 0.3289, 0.583], ["C", 0.6674, 0.6698, 0.5835], ["C", 0.8351, 0.9988, 0.5822], ["C", 0.6675, 0.1655, 0.581], ["C", 0.8352, 0.5003, 0.5822], ["C", 0.9999, 0.8305, 0.5831], ["C", 0.0026, 0.3339, 0.5821], ["Si", 0.1666, 0.6665, 0.5416], ["Si", 0.3331, 0.9999, 0.5421], ["Si", 0.1666, 0.1662, 0.5419], ["Si", 0.3331, 0.4996, 0.5411], ["Si", 0.5002, 0.8332, 0.5413], ["Si", 0.4993, 0.3316, 0.5417], ["Si", 0.6671, 0.668, 0.5417], ["Si", 0.8337, 0.9991, 0.5411], ["Si", 0.6662, 0.1665, 0.5405], ["Si", 0.834, 0.5005, 0.5414], ["Si", 0.0, 0.8326, 0.5417], ["Si", 0.0008, 0.3337, 0.5411], ["C", 0.1667, 0.5, 0.5277], ["C", 0.3333, 0.8333, 0.5277], ["C", 0.1667, 1.0, 0.5277], ["C", 0.3333, 0.3333, 0.5277], ["C", 0.5, 0.6667, 0.5277], ["C", 0.5, 0.1667, 0.5277], ["C", 0.6667, 0.5, 0.5277], ["C", 0.8333, 0.8333, 0.5277], ["C", 0.6667, 1.0, 0.5277], ["C", 0.8333, 0.3333, 0.5277], ["C", 0.0, 0.6667, 0.5277], ["C", 0.0, 0.1667, 0.5277], ["Si", 0.1667, 0.5, 0.4865], ["Si", 0.3333, 0.8333, 0.4865], ["Si", 0.1667, 1.0, 0.4865], ["Si", 0.3333, 0.3333, 0.4865], ["Si", 0.5, 0.6667, 0.4865], ["Si", 0.5, 0.1667, 0.4865], ["Si", 0.6667, 0.5, 0.4865], ["Si", 0.8333, 0.8333, 0.4865], ["Si", 0.6667, 1.0, 0.4865], ["Si", 0.8333, 0.3333, 0.4865], ["Si", 0.0, 0.6667, 0.4865], ["Si", 0.0, 0.1667, 0.4865], ["C", 0.1667, 0.6667, 0.4728], ["C", 0.3333, 0.0, 0.4728], ["C", 0.1667, 0.1667, 0.4728], ["C", 0.3333, 0.5, 0.4728], ["C", 0.5, 0.8333, 0.4728], ["C", 0.5, 0.3333, 0.4728], ["C", 0.6667, 0.6667, 0.4728], ["C", 0.8333, 0.0, 0.4728], ["C", 0.6667, 0.1667, 0.4728], ["C", 0.8333, 0.5, 0.4728], ["C", 0.0, 0.8333, 0.4728], ["C", 0.0, 0.3333, 0.4728], ["Si", 0.1667, 0.6667, 0.4317], ["Si", 0.3333, 0.0, 0.4317], ["Si", 0.1667, 0.1667, 0.4317], ["Si", 0.3333, 0.5, 0.4317], ["Si", 0.5, 0.8333, 0.4317], ["Si", 0.5, 0.3333, 0.4317], ["Si", 0.6667, 0.6667, 0.4317], ["Si", 0.8333, 0.0, 0.4317], ["Si", 0.6667, 0.1667, 0.4317], ["Si", 0.8333, 0.5, 0.4317], ["Si", 0.0, 0.8333, 0.4317], ["Si", 0.0, 0.3333, 0.4317], ["C", 1.0, 0.5, 0.4181], ["C", 0.1667, 0.8333, 0.4181], ["C", 0.0, 0.0, 0.4181], ["C", 0.1667, 0.3333, 0.4181], ["C", 0.3333, 0.6667, 0.4181], ["C", 0.3333, 0.1667, 0.4181], ["C", 0.5, 0.5, 0.4181], ["C", 0.6667, 0.8333, 0.4181], ["C", 0.5, 1.0, 0.4181], ["C", 0.6667, 0.3333, 0.4181], ["C", 0.8333, 0.6667, 0.4181], ["C", 0.8333, 0.1667, 0.4181], ["Si", 1.0, 0.5, 0.377], ["Si", 0.1667, 0.8333, 0.377], ["Si", 0.0, 0.0, 0.377], ["Si", 0.1667, 0.3333, 0.377], ["Si", 0.3333, 0.6667, 0.377], ["Si", 0.3333, 0.1667, 0.377], ["Si", 0.5, 0.5, 0.377], ["Si", 0.6667, 0.8333, 0.377], ["Si", 0.5, 1.0, 0.377], ["Si", 0.6667, 0.3333, 0.377], ["Si", 0.8333, 0.6667, 0.377], ["Si", 0.8333, 0.1667, 0.377], ["C", 0.1667, 0.6667, 0.3632], ["C", 0.3333, 0.0, 0.3632], ["C", 0.1667, 0.1667, 0.3632], ["C", 0.3333, 0.5, 0.3632], ["C", 0.5, 0.8333, 0.3632], ["C", 0.5, 0.3333, 0.3632], ["C", 0.6667, 0.6667, 0.3632], ["C", 0.8333, 0.0, 0.3632], ["C", 0.6667, 0.1667, 0.3632], ["C", 0.8333, 0.5, 0.3632], ["C", 0.0, 0.8333, 0.3632], ["C", 0.0, 0.3333, 0.3632], ["H", 0.1667, 0.6667, 0.34], ["H", 0.3333, 0.0, 0.34], ["H", 0.1667, 0.1667, 0.34], ["H", 0.3333, 0.5, 0.34], ["H", 0.5, 0.8333, 0.34], ["H", 0.5, 0.3333, 0.34], ["H", 0.6667, 0.6667, 0.34], ["H", 0.8333, 0.0, 0.34], ["H", 0.6667, 0.1667, 0.34], ["H", 0.8333, 0.5, 0.34], ["H", 0.0, 0.8333, 0.34], ["H", 0.0, 0.3333, 0.34], ["Si", 0.9981, 0.5025, 0.0014], ["Si", 0.1624, 0.8313, 0.9998], ["Si", 0.9981, 0.9999, 0.9996], ["Si", 0.1634, 0.3353, 0.999], ["Si", 0.3348, 0.6694, 0.9995], ["Si", 0.3329, 0.1674, 0.0005], ["Si", 0.4969, 0.497, 0.0008], ["Si", 0.6657, 0.8365, 0.9988], ["Si", 0.4983, 0.0001, 0.9987], ["Si", 0.6653, 0.3341, 0.0017], ["Si", 0.8335, 0.6683, 0.0007], ["Si", 0.8337, 0.1648, 0.9984], ["C", 0.1669, 0.6671, 0.0135], ["C", 0.3301, 0.9987, 0.0127], ["C", 0.1658, 0.1687, 0.0126], ["C", 0.3321, 0.5006, 0.0131], ["C", 0.4997, 0.8346, 0.0134], ["C", 0.4988, 0.3333, 0.0152], ["C", 0.6648, 0.667, 0.0121], ["C", 0.8321, 0.0003, 0.0136], ["C", 0.6672, 0.1668, 0.0126], ["C", 0.8321, 0.501, 0.0144], ["C", 0.9991, 0.8344, 0.0141], ["C", 0.9972, 0.3343, 0.0129], ["Si", 0.167, 0.6668, 0.0547], ["Si", 0.3323, 0.9993, 0.0543], ["Si", 0.1664, 0.1671, 0.0542], ["Si", 0.3331, 0.5, 0.0545], ["Si", 0.5002, 0.8336, 0.0544], ["Si", 0.4995, 0.3332, 0.0554], ["Si", 0.6663, 0.667, 0.0543], ["Si", 0.8327, 0.0001, 0.0544], ["Si", 0.667, 0.1661, 0.0542], ["Si", 0.8332, 0.5001, 0.0552], ["Si", 0.0, 0.8338, 0.0548], ["Si", 0.9991, 0.3332, 0.0545], ["C", 0.1667, 0.5, 0.0683], ["C", 0.3333, 0.8333, 0.0683], ["C", 0.1667, 1.0, 0.0683], ["C", 0.3333, 0.3333, 0.0683], ["C", 0.5, 0.6667, 0.0683], ["C", 0.5, 0.1667, 0.0683], ["C", 0.6667, 0.5, 0.0683], ["C", 0.8333, 0.8333, 0.0683], ["C", 0.6667, 1.0, 0.0683], ["C", 0.8333, 0.3333, 0.0683], ["C", 0.0, 0.6667, 0.0683], ["C", 0.0, 0.1667, 0.0683], ["Si", 0.1667, 0.5, 0.1095], ["Si", 0.3333, 0.8333, 0.1095], ["Si", 0.1667, 1.0, 0.1095], ["Si", 0.3333, 0.3333, 0.1095], ["Si", 0.5, 0.6667, 0.1095], ["Si", 0.5, 0.1667, 0.1095], ["Si", 0.6667, 0.5, 0.1095], ["Si", 0.8333, 0.8333, 0.1095], ["Si", 0.6667, 1.0, 0.1095], ["Si", 0.8333, 0.3333, 0.1095], ["Si", 0.0, 0.6667, 0.1095], ["Si", 0.0, 0.1667, 0.1095], ["C", 0.1667, 0.6667, 0.1232], ["C", 0.3333, 0.0, 0.1232], ["C", 0.1667, 0.1667, 0.1232], ["C", 0.3333, 0.5, 0.1232], ["C", 0.5, 0.8333, 0.1232], ["C", 0.5, 0.3333, 0.1232], ["C", 0.6667, 0.6667, 0.1232], ["C", 0.8333, 0.0, 0.1232], ["C", 0.6667, 0.1667, 0.1232], ["C", 0.8333, 0.5, 0.1232], ["C", 0.0, 0.8333, 0.1232], ["C", 0.0, 0.3333, 0.1232], ["Si", 0.1667, 0.6667, 0.1643], ["Si", 0.3333, 0.0, 0.1643], ["Si", 0.1667, 0.1667, 0.1643], ["Si", 0.3333, 0.5, 0.1643], ["Si", 0.5, 0.8333, 0.1643], ["Si", 0.5, 0.3333, 0.1643], ["Si", 0.6667, 0.6667, 0.1643], ["Si", 0.8333, 0.0, 0.1643], ["Si", 0.6667, 0.1667, 0.1643], ["Si", 0.8333, 0.5, 0.1643], ["Si", 0.0, 0.8333, 0.1643], ["Si", 0.0, 0.3333, 0.1643], ["C", 1.0, 0.5, 0.1779], ["C", 0.1667, 0.8333, 0.1779], ["C", 0.0, 0.0, 0.1779], ["C", 0.1667, 0.3333, 0.1779], ["C", 0.3333, 0.6667, 0.1779], ["C", 0.3333, 0.1667, 0.1779], ["C", 0.5, 0.5, 0.1779], ["C", 0.6667, 0.8333, 0.1779], ["C", 0.5, 1.0, 0.1779], ["C", 0.6667, 0.3333, 0.1779], ["C", 0.8333, 0.6667, 0.1779], ["C", 0.8333, 0.1667, 0.1779], ["Si", 1.0, 0.5, 0.219], ["Si", 0.1667, 0.8333, 0.219], ["Si", 0.0, 0.0, 0.219], ["Si", 0.1667, 0.3333, 0.219], ["Si", 0.3333, 0.6667, 0.219], ["Si", 0.3333, 0.1667, 0.219], ["Si", 0.5, 0.5, 0.219], ["Si", 0.6667, 0.8333, 0.219], ["Si", 0.5, 1.0, 0.219], ["Si", 0.6667, 0.3333, 0.219], ["Si", 0.8333, 0.6667, 0.219], ["Si", 0.8333, 0.1667, 0.219], ["C", 0.1667, 0.6667, 0.2328], ["C", 0.3333, 0.0, 0.2328], ["C", 0.1667, 0.1667, 0.2328], ["C", 0.3333, 0.5, 0.2328], ["C", 0.5, 0.8333, 0.2328], ["C", 0.5, 0.3333, 0.2328], ["C", 0.6667, 0.6667, 0.2328], ["C", 0.8333, 0.0, 0.2328], ["C", 0.6667, 0.1667, 0.2328], ["C", 0.8333, 0.5, 0.2328], ["C", 0.0, 0.8333, 0.2328], ["C", 0.0, 0.3333, 0.2328], ["H", 0.1667, 0.6667, 0.256], ["H", 0.3333, 0.0, 0.256], ["H", 0.1667, 0.1667, 0.256], ["H", 0.3333, 0.5, 0.256], ["H", 0.5, 0.8333, 0.256], ["H", 0.5, 0.3333, 0.256], ["H", 0.6667, 0.6667, 0.256], ["H", 0.8333, 0.0, 0.256], ["H", 0.6667, 0.1667, 0.256], ["H", 0.8333, 0.5, 0.256], ["H", 0.0, 0.8333, 0.256], ["H", 0.0, 0.3333, 0.256], ["O", 0.5871, 0.0662, 0.8022], ["Sc", 0.1568, 0.3815, 0.7125], ["Si", 0.9447, 0.5392, 0.7023], ["Sc", 0.6588, 0.4819, 0.8215], ["O", 0.5751, 0.3337, 0.7847], ["O", 0.9666, 0.3962, 0.6978], ["O", 0.7366, 0.0941, 0.8536], ["O", 0.3815, 0.1512, 0.7294], ["O", 0.8239, 0.6563, 0.6327], ["O", 0.156, 0.3519, 0.9636], ["Sc", 0.2386, 0.7193, 0.6632], ["Sc", 0.3185, 0.506, 0.9379], ["Si", 0.7053, 0.1181, 0.8878], ["O", 0.3589, 0.1886, 0.9651], ["O", 0.0906, 0.4539, 0.7836], ["O", 0.9892, 0.9959, 0.9647], ["O", 0.6754, 0.6373, 0.8943], ["O", 0.0091, 0.1595, 0.694], ["O", 0.6737, 0.8774, 0.6335], ["Sc", 0.236, 0.1474, 0.7645], ["O", 0.2538, 0.4904, 0.8406], ["O", 0.3707, 0.8843, 0.6894], ["O", 0.8791, 0.1988, 0.8048], ["O", 0.3013, 0.3528, 0.7428], ["O", 0.8505, 0.6662, 0.965], ["Sc", 0.3483, 0.8712, 0.8031], ["O", 0.9538, 0.578, 0.7367], ["O", 0.2568, 0.5685, 0.6854], ["O", 0.3314, 0.8458, 0.7589], ["O", 0.3427, 0.6709, 0.9638], ["O", 0.5081, 0.2768, 0.6803], ["Sc", 0.9696, 0.7484, 0.8185], ["O", 0.5276, 0.011, 0.6315], ["O", 0.4837, 0.4688, 0.9642], ["O", 0.2665, 0.0377, 0.8893], ["Si", 0.6658, 0.6773, 0.7077], ["O", 0.1424, 0.4453, 0.9123], ["O", 0.6831, 0.9859, 0.9093], ["Sc", 0.4384, 0.8128, 0.7258], ["O", 0.0004, 0.4874, 0.6321], ["O", 0.9746, 0.6517, 0.9159], ["O", 0.713, 0.3051, 0.8291], ["O", 0.7976, 0.4747, 0.6829], ["O", 0.9668, 0.9355, 0.9043], ["O", 0.4791, 0.5284, 0.8081], ["Si", 0.9909, 0.6688, 0.9499], ["Sc", 0.5245, 0.1287, 0.7579], ["Sc", 0.8393, 0.9738, 0.9379], ["O", 0.7116, 0.2924, 0.7395], ["O", 0.5556, 0.5649, 0.6827], ["Sc", 0.6355, 0.4559, 0.6565], ["O", 0.961, 0.2315, 0.748], ["O", 0.2849, 0.3346, 0.6853], ["O", 0.7122, 0.1044, 0.6766], ["O", 0.8337, 0.6127, 0.8476], ["O", 0.1771, 0.3381, 0.632], ["O", 0.3895, 0.7064, 0.8056], ["Sc", 0.1413, 0.1636, 0.6585], ["O", 0.3096, 0.1539, 0.6344], ["Si", 0.7343, 0.168, 0.8222], ["O", 0.1313, 0.7379, 0.8018], ["Si", 0.3831, 0.9783, 0.8802], ["Sc", 0.3048, 0.4796, 0.7767], ["O", 0.9889, 0.5173, 0.9641], ["Si", 0.0116, 0.2774, 0.7817], ["O", 0.6053, 0.7755, 0.7199], ["O", 0.0356, 0.8923, 0.8546], ["O", 0.3763, 0.452, 0.8905], ["O", 0.9957, 0.9846, 0.6327], ["O", 0.1368, 0.8029, 0.9642], ["O", 0.4824, 0.3252, 0.8465], ["Sc", 0.7862, 0.1754, 0.7209], ["Sc", 0.8779, 0.7132, 0.8859], ["O", 0.6519, 0.3434, 0.9661], ["Si", 0.0987, 0.0102, 0.8808], ["Sc", 0.8511, 0.3367, 0.6569], ["Sc", 0.3945, 0.2704, 0.8841], ["O", 0.3409, 0.6638, 0.6313], ["O", 0.4952, 0.9957, 0.964], ["Sc", 0.4521, 0.3632, 0.7133], ["O", 0.0594, 0.9908, 0.7508], ["O", 0.5188, 0.6875, 0.8569], ["Sc", 0.9862, 0.8056, 0.6585], ["O", 0.5484, 0.1187, 0.8869], ["O", 0.6879, 0.3329, 0.6306], ["Si", 0.4149, 0.608, 0.829], ["O", 0.3391, 0.0685, 0.7896], ["O", 0.3577, 0.8496, 0.9007], ["O", 0.5124, 0.3316, 0.9183], ["O", 0.1546, 0.182, 0.8757], ["Sc", 0.1387, 0.6454, 0.7632], ["O", 0.8336, 0.7774, 0.6954], ["O", 0.056, 0.6852, 0.6847], ["Sc", 0.4825, 0.1773, 0.8207], ["Sc", 0.1638, 0.3762, 0.874], ["Si", 0.676, 0.0245, 0.6455], ["Sc", 0.9651, 0.3475, 0.9364], ["Sc", 0.3571, 0.5067, 0.6573], ["O", 0.3728, 0.9707, 0.8449], ["Sc", 0.3607, 0.0684, 0.6864], ["O", 0.1364, 0.9931, 0.6837], ["O", 0.1566, 0.8177, 0.6331], ["O", 0.669, 0.8478, 0.963], ["Si", 0.5212, 0.6209, 0.8887], ["O", 0.2727, 0.5864, 0.7426], ["O", 0.8122, 0.6166, 0.7916], ["Sc", 0.4866, 0.8609, 0.934], ["O", 0.8505, 0.1656, 0.9623], ["O", 0.8462, 0.2608, 0.9008], ["O", 0.4774, 0.682, 0.9163], ["O", 0.6441, 0.5484, 0.731], ["Sc", 0.7417, 0.4773, 0.7583], ["O", 0.1493, 0.2549, 0.7895], ["O", 0.5993, 0.018, 0.7357], ["Sc", 0.9836, 0.9802, 0.7133], ["O", 0.5009, 0.4909, 0.6298], ["O", 0.8227, 0.1613, 0.6289], ["Si", 0.5047, 0.3288, 0.9522]]}, "definitions": "The barrier for holes is the channel's valence edge less the insulator's, and that for electrons is the insulator's conduction edge less the channel's. By our own rule, the glass's valence edge passes over one filled level for every 20 anions, which in oxides usually puts it 0.2 to 0.7 eV under the highest, and with nitrogen can put it further. Its conduction edge passes over up to as many empty levels that are spread over fewer than ten atoms.", "notes_on_the_results": {"known_limit": "Against 12 measured cases on GaN and SiC, ten of this method's conduction edges were within about 0.8 eV, as often high as low. MgO's was about 3 eV too low, and that of an oxide of Al and Ti 1.5 eV too high. So a change in the barrier for electrons between insulators was no better than predicting none. "}, "run_times": ["r²SCAN and HSE06 on the channel's crystal (8 atoms): 8 s on 16 vCPUs (Intel Xeon).", "melt, quench and vibrations of the glass with PET-MAD, 6 runs (106 atoms): 912 to 1,011 s each on 4 vCPUs (Intel Xeon).", "r²SCAN relaxation of the glass in the DFT code, 6 runs (106 atoms): 208 to 504 s each on 16 vCPUs (AMD EPYC, Intel Xeon).", "levels of the glass in the DFT code, once with HSE06 and twice with dielectric-dependent PBE0, 6 runs (106 atoms): 251 to 939 s each on 16 vCPUs (AMD EPYC, Intel Xeon).", "melt and quench of the insulator on the channel with PET-MAD, 10 runs (286 atoms): 1,022 to 4,413 s each on 16 vCPUs (AMD EPYC, Intel Xeon).", "r²SCAN relaxation of the stack in the DFT code, 10 runs (382 atoms): 162 to 397 s each on 16 vCPUs (AMD EPYC, Intel Xeon)."]}